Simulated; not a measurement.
{"film": "hydrogenated amorphous silicon, with 10% H", "guest": "Hf", "charge": "0", "method": "Plane-wave PAW DFT in our DFT code, at Γ, in fixed periodic cells with one added atom of the guest. Many starts were proposed by a learned potential, and r²SCAN found every structure here, with a cutoff of 330 eV, coarse grids and a held total spin. Energies are single points at those structures, with a free spin and the program's search for lower electronic states, in r²SCAN, r²SCAN+rVV10 and PBEsol at 570 eV, and in HSE06 and DD-PBE0 at 510 eV. (The cutoffs are smooth, and the program's warnings quote their upper ends, 10% higher.) Another method may prefer another site, spin or path than r²SCAN's. DD-PBE0 is PBE0 with 1/ε∞ of exact exchange, here 0.09. A full shell with a wide gap was tested for a magnetic state only in r²SCAN. There is no spin–orbit coupling, and no thermal or zero-point term. A cell's highest filled and lowest empty Kohn–Sham levels are given where they lie at the guest, shifted for its images, which can put them outside the gap.", "cells": "The film is modelled by 6 periodic cells, with no surface, which were chosen from 20 for a low energy, a wide gap and few dangling bonds. First learned NEP potentials quenched them from the melt at a median rate of about 20 K/ps and a chosen density, with springs against gas molecules, and the learned PET-MAD-S 1.6 annealed those. r²SCAN, in an earlier build of our DFT code, then aged each by keeping whichever of over 100 local disturbances lowered it, and r²SCAN+rVV10 relaxed it to zero stress. This record uses 3 of them.", "check_against_measurements": "This has only loose comparisons, with trap-limited diffusion in amorphous silicon without hydrogen. r²SCAN's barriers of Cu⁺, Ag⁺ and Li⁺ are 9%, 27% and 41% under those, and neutral Au's is 29% over. In the method's main check, which it missed, singly charged ions' barriers in SiO₂ and As₂Se₃ were about a quarter too low.", "known_errors": "Cells' barriers scatter by a median 21% of their mean. A missed chain leaves a barrier too high, and a missed site too low. Searched twice as hard from another seed, 11 barriers under 2.8 eV moved by a mean of 7% (37% at worst). Higher ones are usually too high: 11 moved by a mean of 12% (39% at worst), mostly downwards. The RPA, at r²SCAN's structures, differed from 113 full shells' barriers by a mean of 4%, and VASP's r²SCAN from 14 barriers by 1%. In cells four times as large, 9 barriers at charge +1 moved by a mean of 1.4%, and 3 other saddles weren't found again. Real films have rarer and deeper traps, and other defects, than a few small cells do.", "film_alone": {"atoms_in_a_cell": {"H": 12, "Si": 108}, "density_g_per_cm3": 2.16, "r²SCAN_permittivity_at_Γ_as_a_median_of_three_cells": {"static": 11.52, "optical": 11.04}, "gap_at_Γ_eV": {"r²SCAN": 1.27, "r²SCAN+rVV10": 1.26, "PBEsol": 1.04, "HSE06": 1.65, "DD-PBE0": 1.51}}, "definitions": "A cell's barrier is the highest top on the lowest chain of hops found that takes the guest from its lowest site to a site at least 10 Å away, and counts from the lowest site. The search, in r²SCAN, pulled the guest from the low sites in many directions, ran elastic bands between some of them, converged the saddles that mattered, and relaxed to both sides of each. The other methods were run only at the first site and r²SCAN's one or two highest tops, so they can miss their own highest. It's that atom's own barrier, with no field and no other defect. The charge is the whole cell's, and the barrier has no correction for its images. The film's strain energy is that of its atoms as they stand, with the guest taken away, over the untouched film. Its lasting change compares the last site with the first, each emptied and relaxed. Two of the film's atoms count as bonded up to 0.33 Å over their covalent radii's sum, unless both are Si, Ge, B or P and they share two or more N, O or C neighbours. A bond is listed as broken or made only if their distance also changes by over 0.5 Å, and a metal's contacts with metals, Si or Ge aren't listed.", "this_charge's_mean_energy_over_the_stablest_at_mid-gap_eV": {"r²SCAN": 0.0, "HSE06": 0.0}, "mean_barrier_eV": {"r²SCAN": 2.16, "r²SCAN+rVV10": 2.14, "PBEsol": 2.02, "HSE06": 2.23, "DD-PBE0": 2.09}, "methods_spread_percent_of_r²SCAN's": 10, "methods_agree_on_the_cells'_order": true, "rates": {"about": "log₁₀ of the rate a second of such a move, from each method's mean barrier, with an assumed prefactor of 10¹³ a second, no field, and the film and the charge unchanged. An error of 0.2 eV is 1.5 powers of ten at 400 °C.", "100 °C": {"r²SCAN": -16.2, "r²SCAN+rVV10": -15.9, "PBEsol": -14.3, "HSE06": -17.1, "DD-PBE0": -15.2, "r²SCAN's_slowest_and_fastest_cells": [-19.6, -11.2]}, "400 °C": {"r²SCAN": -3.2, "r²SCAN+rVV10": -3.0, "PBEsol": -2.1, "HSE06": -3.7, "DD-PBE0": -2.6, "r²SCAN's_slowest_and_fastest_cells": [-5.1, -0.4]}}, "by_cell": {"cell 1": {"search": "4 paths that a learned potential proposed, 154 pulls (47 of them drawing together atoms of the film that had lost a bond) and 17 bands met 112 sites and 3 converged saddles, in 16,263 force calls, of which the last 5,588 gained little or nothing.", "barrier_eV": {"r²SCAN": 2.28, "r²SCAN+rVV10": 2.24, "PBEsol": 2.06, "HSE06": 2.38, "DD-PBE0": 2.17}, "r²SCAN": {"lowest_site": {"film's_bonds_changed": {"broken": {"Si–Si": 2}}, "neighbours_Å": "Si 2.54, Si 2.63, Si 2.63, Si 2.67, Si 2.71, Si 2.91, Si 2.99, Si 2.99, Si 3.07", "cell's_moment_μB": 0, "film's_strain_energy_eV": 2.09, "atoms_within_3.6_Å_of_the_guest_xyz": "Si 2.02 -1.29 -0.85; Si -0.14 1.23 2.32; Si -2.43 -0.97 0.32; Si -0.14 -1.43 2.25; Si 0.59 2.29 -1.34; Si -1.67 -1.53 -1.84; Si -0.51 2.86 0.69; Si -0.77 0.43 -2.86; Si 0.20 -2.84 -1.17"}, "highest_top": {"distance_from_the_lowest_site_Å": 4.5, "film's_bonds_changed_since_then": {"broken": {"Si–Si": 3}, "made": {"Si–Si": 3}}, "neighbours_Å": "Si 2.48, Si 2.55, Si 2.56, Si 2.65, Si 2.80, Si 3.27", "cell's_moment_μB": 0, "film's_strain_energy_eV": 3.07, "atoms_within_3.6_Å_of_the_guest_xyz": "Si -0.16 1.79 1.71; Si -1.44 -1.83 1.04; Si 1.95 -0.73 -1.50; Si -0.91 2.42 -0.58; Si 2.45 -0.68 1.19; Si -2.93 -1.17 -0.72; Si 1.02 2.33 -2.06; Si -2.99 1.19 -0.72; Si 1.11 -2.91 -1.53; Si 2.04 2.63 1.27"}, "hops": [{"top_eV": 1.95, "top_is": "the highest point of a pull or a band, as no saddle converged", "neighbours_at_the_top_Å": "Si 2.44, Si 2.51, Si 2.63, Si 2.90, Si 2.92, Si 3.11", "next_site_eV": 1.0, "neighbours_there_Å": "Si 2.50, Si 2.59, Si 2.62, Si 2.62, Si 2.76, Si 2.92, Si 2.96", "guest_moves_Å": 1.8, "film's_largest_move_Å": 1.2}, {"top_eV": 1.98, "top_is": "the highest point of a pull or a band, as no saddle converged", "neighbours_at_the_top_Å": "Si 2.55, Si 2.60, Si 2.65, Si 2.68, Si 2.81, Si 2.94, Si 3.04, Si 3.10", "next_site_eV": 0.49, "neighbours_there_Å": "Si 2.57, Si 2.63, Si 2.65, Si 2.74, Si 2.75, Si 2.86", "guest_moves_Å": 2.3, "film's_largest_move_Å": 2.5, "lesser_sites_passed": 2}, {"top_eV": 1.61, "top_is": "the highest point of a pull or a band, as no saddle converged", "neighbours_at_the_top_Å": "Si 2.62, Si 2.70, Si 2.71, Si 2.76, Si 2.84, Si 3.01, Si 3.03", "next_site_eV": 0.44, "neighbours_there_Å": "Si 2.52, Si 2.63, Si 2.70, Si 2.82, Si 2.87, Si 2.88, Si 2.91, Si 2.92, Si 3.06, Si 3.17", "guest_moves_Å": 2.6, "film's_largest_move_Å": 0.4}, {"top_eV": 2.28, "top_is": "the highest point of a pull or a band, as no saddle converged", "neighbours_at_the_top_Å": "Si 2.48, Si 2.55, Si 2.56, Si 2.65, Si 2.80, Si 3.27", "next_site_eV": 1.43, "neighbours_there_Å": "Si 2.53, Si 2.65, Si 2.71, Si 2.72, Si 2.77, Si 2.83, Si 2.87, Si 3.01, Si 3.26", "guest_moves_Å": 1.9, "film's_largest_move_Å": 3.4, "lesser_sites_passed": 4}, {"top_eV": 2.19, "neighbours_at_the_top_Å": "Si 2.45, Si 2.57, Si 2.58, Si 2.67, Si 2.75, Si 2.87, Si 3.00", "next_site_eV": 1.31, "neighbours_there_Å": "H 2.15, Si 2.69, Si 2.69, Si 2.85, Si 3.07, Si 3.21", "guest_moves_Å": 4.4, "film's_largest_move_Å": 4.0, "lesser_sites_passed": 4}, {"top_eV": 2.23, "neighbours_at_the_top_Å": "H 2.18, Si 2.75, Si 2.78, Si 2.79, Si 2.87, Si 3.02, Si 3.20", "next_site_eV": 1.93, "neighbours_there_Å": "H 2.05, Si 2.60, Si 2.72, Si 2.79, Si 2.92, Si 2.96", "guest_moves_Å": 1.9, "film's_largest_move_Å": 1.2}], "film's_bonds_changed_at_the_end": {"broken": {"Si–Si": 1}}, "lasting_change_in_the_film_eV": 0.0}}, "cell 2": {"search": "5 paths that a learned potential proposed, 277 pulls (100 of them drawing together atoms of the film that had lost a bond) and 24 bands met 160 sites and 4 converged saddles, in 23,302 force calls, of which the last 4,859 gained little or nothing.", "barrier_eV": {"r²SCAN": 1.79, "r²SCAN+rVV10": 1.78, "PBEsol": 1.88, "HSE06": 1.88, "DD-PBE0": 1.82}, "r²SCAN": {"lowest_site": {"film's_bonds_changed": {"broken": {"Si–Si": 3}, "made": {"Si–Si": 2}}, "neighbours_Å": "Si 2.58, Si 2.65, Si 2.67, Si 2.68, Si 2.69, Si 2.79, Si 2.83, Si 2.85, Si 2.94, Si 3.04", "cell's_moment_μB": 0, "film's_strain_energy_eV": 1.59, "atoms_within_3.6_Å_of_the_guest_xyz": "Si 0.97 -1.92 -1.42; Si -2.44 -0.65 0.80; Si 0.78 -2.22 1.26; Si 1.34 2.23 0.66; Si -0.65 1.08 -2.38; Si -0.78 -1.01 2.48; Si 0.36 1.05 2.61; Si -0.72 2.66 -0.71; Si 2.89 0.53 -0.20; Si -2.48 1.67 0.56; Si 2.84 -1.17 1.53"}, "highest_top": {"distance_from_the_lowest_site_Å": 0.3, "film's_bonds_changed_since_then": {"broken": {"Si–Si": 1}}, "neighbours_Å": "Si 2.58, Si 2.65, Si 2.65, Si 2.71, Si 2.75, Si 2.84, Si 2.98, Si 3.02, Si 3.06, Si 3.07", "cell's_moment_μB": 0, "film's_strain_energy_eV": 2.91, "atoms_within_3.6_Å_of_the_guest_xyz": "Si 1.05 -2.18 -0.89; Si -2.33 -0.64 1.08; Si -0.45 1.17 -2.34; Si -0.65 2.60 -0.40; Si 1.41 2.17 0.94; Si 0.89 -2.20 1.56; Si -0.70 -0.97 2.72; Si 2.98 0.48 0.09; Si -2.39 1.68 0.90; Si 0.47 1.03 2.85; Si 0.97 -1.30 -3.01; Si -2.60 0.07 -2.34; Si -3.02 -1.78 -0.80"}, "hops": [{"top_eV": 1.79, "top_is": "the highest point of a pull or a band, as no saddle converged", "neighbours_at_the_top_Å": "Si 2.58, Si 2.65, Si 2.65, Si 2.71, Si 2.75, Si 2.84, Si 2.98, Si 3.02, Si 3.06, Si 3.07", "next_site_eV": 1.15, "neighbours_there_Å": "Si 2.60, Si 2.64, Si 2.68, Si 2.69, Si 2.76, Si 2.81, Si 2.88, Si 3.02, Si 3.03, Si 3.14, Si 3.14", "guest_moves_Å": 0.4, "film's_largest_move_Å": 1.4}, {"top_eV": 1.71, "top_is": "the highest point of a pull or a band, as no saddle converged", "neighbours_at_the_top_Å": "Si 2.57, Si 2.60, Si 2.61, Si 2.68, Si 2.72, Si 2.83, Si 2.94, Si 3.02, Si 3.04", "next_site_eV": 0.85, "neighbours_there_Å": "Si 2.53, Si 2.63, Si 2.69, Si 2.73, Si 2.73, Si 2.84, Si 2.88, Si 2.93, Si 2.98, Si 3.02, Si 3.25", "guest_moves_Å": 2.7, "film's_largest_move_Å": 2.1, "lesser_sites_passed": 3}, {"top_eV": 1.77, "neighbours_at_the_top_Å": "Si 2.60, Si 2.62, Si 2.64, Si 2.76, Si 2.85, Si 2.88, Si 2.94, Si 3.14", "next_site_eV": 1.07, "neighbours_there_Å": "Si 2.63, Si 2.66, Si 2.71, Si 2.74, Si 2.79, Si 2.80, Si 2.82, Si 2.85", "guest_moves_Å": 2.3, "film's_largest_move_Å": 0.9, "lesser_sites_passed": 2}, {"top_eV": 1.74, "top_is": "the highest point of a pull or a band, as no saddle converged", "neighbours_at_the_top_Å": "Si 2.54, Si 2.54, Si 2.70, Si 2.75, Si 2.77, Si 2.85, Si 2.88, Si 3.06", "next_site_eV": 0.87, "neighbours_there_Å": "Si 2.60, Si 2.70, Si 2.77, Si 2.82, Si 2.85, Si 2.85, Si 2.92, Si 2.94, Si 2.96, Si 3.14", "guest_moves_Å": 2.4, "film's_largest_move_Å": 1.3}, {"top_eV": 1.55, "top_is": "the highest point of a pull or a band, as no saddle converged", "neighbours_at_the_top_Å": "H 2.46, Si 2.58, Si 2.62, Si 2.64, Si 2.66, Si 2.67, Si 2.86, Si 2.98", "next_site_eV": 0.57, "neighbours_there_Å": "H 2.13, Si 2.55, Si 2.64, Si 2.76, Si 2.77, Si 2.93, Si 3.00, Si 3.05, Si 3.13", "guest_moves_Å": 2.9, "film's_largest_move_Å": 2.4, "lesser_sites_passed": 1}, {"top_eV": 1.6, "top_is": "the highest point of a pull or a band, as no saddle converged", "neighbours_at_the_top_Å": "Si 2.50, Si 2.53, Si 2.66, Si 2.73, Si 2.77, Si 3.08, Si 3.12, Si 3.20, Si 3.24", "next_site_eV": 1.39, "neighbours_there_Å": "Si 2.49, Si 2.60, Si 2.69, Si 2.71, Si 2.71, Si 2.83, Si 2.92, Si 3.06", "guest_moves_Å": 2.0, "film's_largest_move_Å": 2.3, "lesser_sites_passed": 5}], "film's_bonds_changed_at_the_end": {"broken": {"Si–Si": 3}, "made": {"Si–Si": 3}}, "lasting_change_in_the_film_eV": -0.26}}, "cell 3": {"search": "10 paths that a learned potential proposed, 342 pulls (134 of them drawing together atoms of the film that had lost a bond) and 20 bands met 290 sites and 0 converged saddles, in 32,267 force calls, of which the last 3,587 gained little or nothing.", "barrier_eV": {"r²SCAN": 2.41, "r²SCAN+rVV10": 2.39, "PBEsol": 2.12, "HSE06": 2.44, "DD-PBE0": 2.29}, "r²SCAN": {"lowest_site": {"film's_bonds_changed": {"broken": {"Si–H": 6, "Si–Si": 14}, "made": {"Si–H": 6, "Si–Si": 12}}, "neighbours_Å": "Si 2.49, Si 2.63, Si 2.65, Si 2.73, Si 2.80, Si 2.84, Si 2.84, Si 2.85, Si 2.91", "cell's_moment_μB": 0, "highest_filled_level": {"over_the_film's_valence_edge_eV": 0.4, "share_on_the_guest": 0.14}, "film's_strain_energy_eV": 0.07, "atoms_within_3.6_Å_of_the_guest_xyz": "Si 0.25 -0.50 -2.43; Si -2.44 -0.44 0.89; Si 0.22 -2.63 0.14; Si -1.14 1.36 -2.08; Si 0.22 2.66 0.84; Si 1.23 -1.47 2.10; Si 2.37 1.50 0.46; Si -1.58 1.56 1.78; Si 2.32 0.48 -1.69"}, "highest_top": {"distance_from_the_lowest_site_Å": 1.6, "film's_bonds_changed_since_then": {"broken": {"Si–Si": 1}, "made": {"Si–Si": 1}}, "neighbours_Å": "Si 2.43, Si 2.51, Si 2.58, Si 2.63, Si 2.88, Si 3.00, Si 3.13, Si 3.46", "cell's_moment_μB": 0, "film's_strain_energy_eV": 1.18, "atoms_within_3.6_Å_of_the_guest_xyz": "Si -1.29 -2.00 0.51; Si -0.78 0.41 -2.35; Si -0.04 -0.63 2.50; Si 1.18 1.69 -1.63; Si 1.08 2.60 0.61; Si -2.82 0.93 0.40; Si 1.60 1.13 2.45; Si 0.61 -3.17 -0.39; Si 2.89 0.07 -1.74; Si 2.69 -2.07 -0.64; Si -2.37 1.96 -1.68"}, "hops": [{"top_eV": 2.41, "top_is": "the highest point of a pull or a band, as no saddle converged", "neighbours_at_the_top_Å": "Si 2.43, Si 2.51, Si 2.58, Si 2.63, Si 2.88, Si 3.00, Si 3.13, Si 3.46", "next_site_eV": 0.69, "neighbours_there_Å": "Si 2.58, Si 2.59, Si 2.67, Si 2.70, Si 2.71, Si 2.74, Si 2.90, Si 3.05, Si 3.21, Si 3.28", "guest_moves_Å": 2.6, "film's_largest_move_Å": 1.2}, {"top_eV": 2.35, "top_is": "the highest point of a pull or a band, as no saddle converged", "neighbours_at_the_top_Å": "Si 2.52, Si 2.60, Si 2.76, Si 2.77, Si 2.90, Si 2.96, Si 2.97, Si 2.97, Si 3.00", "next_site_eV": 1.1, "neighbours_there_Å": "Si 2.52, Si 2.75, Si 2.75, Si 2.75, Si 2.78, Si 2.83, Si 2.96, Si 3.04, Si 3.11, Si 3.27", "guest_moves_Å": 4.5, "film's_largest_move_Å": 1.3, "lesser_sites_passed": 1}, {"top_eV": 2.13, "top_is": "the highest point of a pull or a band, as no saddle converged", "neighbours_at_the_top_Å": "Si 2.56, Si 2.62, Si 2.63, Si 2.65, Si 2.70, Si 2.81, Si 3.21, Si 3.30", "next_site_eV": 1.25, "neighbours_there_Å": "Si 2.47, Si 2.62, Si 2.62, Si 2.69, Si 2.87, Si 2.88, Si 2.92, Si 3.20", "guest_moves_Å": 1.4, "film's_largest_move_Å": 2.1, "lesser_sites_passed": 4}, {"top_eV": 2.15, "top_is": "the highest point of a pull or a band, as no saddle converged", "neighbours_at_the_top_Å": "Si 2.51, Si 2.54, Si 2.67, Si 2.71, Si 2.79, Si 2.79, Si 2.90", "next_site_eV": 0.65, "neighbours_there_Å": "Si 2.50, Si 2.63, Si 2.73, Si 2.77, Si 2.79, Si 2.84, Si 3.01, Si 3.05, Si 3.06", "guest_moves_Å": 2.5, "film's_largest_move_Å": 1.8}, {"top_eV": 1.44, "top_is": "the highest point of a pull or a band, as no saddle converged", "neighbours_at_the_top_Å": "Si 2.54, Si 2.61, Si 2.66, Si 2.76, Si 2.91, Si 2.95, Si 3.08, Si 3.14, Si 3.21, Si 3.21, Si 3.41", "next_site_eV": 1.12, "neighbours_there_Å": "Si 2.57, Si 2.63, Si 2.69, Si 2.69, Si 2.80, Si 2.81, Si 2.91, Si 2.93, Si 3.07, Si 3.10", "guest_moves_Å": 0.5, "film's_largest_move_Å": 0.5}, {"top_eV": 2.14, "top_is": "the highest point of a pull or a band, as no saddle converged", "neighbours_at_the_top_Å": "Si 2.56, Si 2.60, Si 2.62, Si 2.63, Si 2.78, Si 3.04, Si 3.09, Si 3.31", "next_site_eV": 1.77, "neighbours_there_Å": "Si 2.54, Si 2.58, Si 2.58, Si 2.61, Si 2.65, Si 2.66, Si 2.74, Si 2.86, Si 3.11", "guest_moves_Å": 2.5, "film's_largest_move_Å": 0.9}], "film's_bonds_changed_at_the_end": {"broken": {"Si–Si": 6}, "made": {"Si–Si": 8}}, "lasting_change_in_the_film_eV": -0.26}}}, "doubts": ["Some of these results are doubtful; see the notes after them."], "notes_on_the_results": {"doubts": ["The highest top in cell 1 is the highest point of a pull or a band, as no saddle converged, so it's rough.", "In cell 1 the guest leaves the film damaged, so a lower way probably exists, which may be a collective one.", "At the highest top in cell 2, the program questions the state or energy in HSE06 and DD-PBE0 (gap_may_close).", "The highest top in cell 2 is the highest point of a pull or a band, as no saddle converged, so it's rough.", "In the single step over the highest top in cell 2, one of the film's atoms moves 1.4 Å, and the guest only 0.4 Å. That may be what frees the guest, or a lower chain may avoid it.", "The highest top in cell 3 is the highest point of a pull or a band, as no saddle converged, so it's rough."]}, "run_times": ["further relaxations at one charge, in r²SCAN at the searches' cutoff, in our DFT code, 3 runs (121 atoms): 150 to 164 s each on one H100.", "a stretch of the search for hops, in r²SCAN at the searches' cutoff, in our DFT code, 8 runs (121 atoms): 386 to 1,526 s each on one H100.", "searches for saddles and their ends with a learned potential, and not DFT, 6 runs (121 atoms): 154 to 319 s each on one shared H100.", "saddles from proposed paths, in r²SCAN at the searches' cutoff, in our DFT code, 3 runs (121 atoms): 466 to 747 s each on one H100.", "single points in r²SCAN, with the search for lower states, in our DFT code, 12 runs (120 to 121 atoms): 142 to 1,435 s each on 8 vCPUs (AMD EPYC 9755).", "single points in r²SCAN, then r²SCAN+rVV10, then PBEsol, with the search for lower states, in our DFT code, 9 runs (121 atoms): 287 to 479 s each on 8 vCPUs (AMD EPYC 9755).", "single points in HSE06, then DD-PBE0, with the search for lower states, in our DFT code, 9 runs (121 atoms): 28 to 40 s each on one H100.", "relaxations of the film with the guest taken out, in r²SCAN at the searches' cutoff, in our DFT code, 3 runs (120 atoms): 1,353 to 1,586 s each on 4 vCPUs (AMD EPYC 9755).", "bands that could complete a lower chain, in r²SCAN at the searches' cutoff, in our DFT code, 2 runs (121 atoms): 32 to 42 s each on one H100."]}